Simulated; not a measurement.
{"formula": "SrAg2TeSe4", "space_group": "Imma", "property": "optical response and colour of a metal", "method": {"name": "r²SCAN+rVV10", "program": "dft", "known_error": "In our tests on 21 metals, its reflectance near 633 nm missed the measured one by 4 percentage points in the median, but by 19 to 28 in copper, TiN and AuAl₂, and in an earlier test by 38 in VN."}, "notes": ["The spectrum is that of independent particles, without local fields or spin–orbit coupling. The free electrons' damping isn't calculated, but taken as 0.1 eV. The transitions between bands are smeared by 0.1 eV, and their lifetimes, which would smooth peaks and dips, are left out.", "A reflectance is a flat surface's at normal incidence, and the colour is that of its mirror reflection in daylight. They and ε are means over polarisations. The film is free-standing and has that mean ε, and the sunlight is AM1.5G. The sphere is far smaller than the wavelength, and a value for a range is a mean over photon energy.", "r²SCAN+rVV10 puts the filled d bands of Ag too high, so any transitions from them begin too low, in a true metal by some tenths of an eV.", "The lowest plasmon is taken as the first energy at which ε₁ rises through zero with an ε₂ under 2, or under 5 if that zero is sharp. The strongest peak of energy loss can lie far higher. Over 8 eV ε₁ often grazes zero, so the plasmon can be many eV wide, and another zero could have counted. Its energy hasn't been tested against measurement.", "The remaining notes are on the crystal's structure and ground state.", "r²SCAN+rVV10 puts Cu's and Ag's filled d levels too high, so such a compound's gap is typically 0.6 to 1.1 eV too narrow, and can close."], "structure": {"cell": {"a": 8.051, "b": 8.218, "c": 11.893}, "sites": [["Ag", "4a", 0, 0, 0], ["Ag", "4c", 0.25, 0.25, 0.25], ["Sr", "4b", 0, 0, 0.5], ["Te", "4d", 0.25, 0.25, 0.75], ["Se", "8h", 0, 0.011, 0.2437], ["Se", "8i", 0.2277, 0.25, 0.9871]], "relaxed_in": "r²SCAN+rVV10", "starting_structure": "a calculated one from the Alexandria database"}, "values": {"unscreened_plasma_energy_of_free_electrons_eV": 1.56, "least_unscreened_plasma_energy_over_polarisations_eV": 1.4, "polarisation_of_plasmon_and_onset": "along a", "lowest_plasmon_eV": 15.33, "interband_onset_eV": null, "reflectance_percent": {"450 nm": 64, "550 nm": 61, "633 nm": 61, "650 nm": 60}, "permittivity_at_633_nm": {"ε1": -4.3, "ε2": 22}, "interband_ε2": {"0.5 eV": 22, "0.75 eV": 15, "1 eV": 26, "1.25 eV": 25, "1.5 eV": 33, "2 eV": 21, "3 eV": 6.5, "5 eV": 4.6}, "plasmonic_quality_−ε1/ε2_at_633_nm": 0.19, "colour_CIELAB": {"L*": 83, "a*": 0, "b*": -2, "C*": 2}, "sunlight_absorbed_by_an_opaque_piece_percent": 44, "daylight_through_a_10_nm_film_percent": 25, "width_of_hyperbolic_range_eV": 0.0, "absorption_of_a_small_sphere_in_water_um2_per_um3": {"400 to 700 nm": 22, "700 to 1350 nm": 3.5}, "mean_interband_ε2_from_800_to_2500_nm": 23}, "ground_state": {"method": "r²SCAN+rVV10", "program": "dft", "energy_above_hull_meV_per_atom": 110, "magnetic_order": "none"}, "notes_on_the_results": {"notes": ["The free electrons' plasma energy is 1.56 eV (1.7 along a, 1.6 along b and 1.4 along c). The plasmon is given for light polarised along a, where the crystal conducts best. That polarisation's ε₁ first rises through zero at 0.38 eV, but with an ε₂ of 30 that is too damped to count as a plasmon. The lowest zero that is sharp, or has little loss, is the plasmon at 15.33 eV. By axis, the lowest plasmons are: none under 8 eV (a zero at 0.38 eV is too damped) along a, none under 8 eV (a zero at 0.11 eV is too damped) along b and 4.09 eV (a zero at 0.30 eV is too damped) along c.", "Up to 8 eV, the mean ε₂ of the transitions between bands has local peaks of 34 at 1.6 eV and 7.0 at 6.2 eV. For light polarised along a, the ε₂ of the transitions between bands is already over 1 at 0.3 eV, the lowest energy that is looked at, so no onset is given. A clear window, in which it stays under 1 just above the plasmon, is looked for only where the plasmon lies under 5 eV.", "At 633 nm, by axis, ε is −15 + 24i along a, −11 + 25i along b and 13 + 17i along c. Depending on the polarisation, it reflects 70% along a, 66% along b and 46% along c, a contrast of 24 points.", "Between 0.5 and 5 eV, a small sphere of it in water absorbs with its most prominent peak at 3.21 eV, where its cross-section for each volume is 74 μm² per μm³ and ε is −3.3 + 3.6i for the polarisation that absorbs most. The sphere's plasmon needs ε₁ near −3.5 and a small ε₂.", "From 1.60 eV to 2.65 eV, ε₁ is negative for one polarisation and positive for another, and that is the widest of several such stretches. But to count as hyperbolic it has to be larger in size than ε₂ in both, and no such range is 0.05 eV wide. Within that stretch it comes nearest at 2.01 eV, where ε is −15 + 21i along a, −11 + 23i along b and 13 + 18i along c.", "The remaining notes are on the crystal's structure and ground state.", "The crystal's relaxation began in space group C2/c with 16 atoms in the primitive cell, and ended within 0.03 Å of the higher symmetry of space group Imma."]}, "run_times": {"this_property": ["r²SCAN+rVV10 single point with independent-particle optics (16 atoms, 180 k-points, 90-point k-mesh for the optics, 248 bands, k·p interpolation between the k-points): 2.4 min on 16 vCPUs (Intel Xeon)."]}}